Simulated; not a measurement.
{"formula": "VO(S2O7)(SO4)", "space_group": "P-1", "property": "infrared spectrum", "method": {"name": "PBEsol+U (U = 2.4 eV on V), from the harmonic vibrations at Γ and the Born charges", "program": "dft", "known_error": "In our tests of r²SCAN on 200 measured infrared and Raman lines of 41 crystals, half of the frequencies were within 1.6% and nine in ten within 7%, soft ones worst, but no intensity was compared with a measurement; none of those tests was on a magnet or was in PBEsol+U."}, "notes": ["By symmetry, the optical modes are 48Ag, seen in Raman spectra alone; and 45Au, seen in infrared spectra alone.", "Only a few kinds of bond are examined in naming a mode's motion, so it may also stretch others.", "The lines are at their harmonic, transverse frequencies. Stability away from Γ wasn't calculated. Intensities are areas, averaged over directions and for a mole of the formula as it's written. A relative one has the largest as 100, and is null where symmetry forbids the line. Only the main shares of the kinetic energy are given.", "The remaining notes are on the crystal's structure and ground state.", "By the formula's charges, its anions' p bands have holes, which r²SCAN+rVV10 tends to spread too far. A real crystal would probably trap those, on single anions or between two, and so have a wider gap.", "r²SCAN+rVV10 can choose the wrong magnetic order, or give one to a crystal that really has none."], "caution": "The crystal's structure or ground state is in some doubt; see the notes after the results.", "values": {"infrared_active_lines": 45, "strongest_line_cm-1": null}, "structure": {"cell": {"a": 5.075, "b": 8.559, "c": 9.418, "alpha": 83.07, "beta": 82.68, "gamma": 87.74}, "sites": [["V", "2i", 0.2384, 0.2739, 0.194], ["S", "2i", 0.1492, 0.2106, 0.7387], ["S", "2i", 0.2258, 0.6936, 0.0361], ["S", "2i", 0.305, 0.7132, 0.6111], ["O", "2i", 0.1091, 0.2058, 0.5924], ["O", "2i", -0.017, 0.244, 0.051], ["O", "2i", 0.0465, 0.6439, 0.6956], ["O", "2i", 0.1687, 0.7737, 0.1797], ["O", "2i", 0.2308, 0.5258, 0.0691], ["O", "2i", 0.2345, 0.1002, 0.2612], ["O", "2i", 0.2779, 0.3447, 0.7747], ["O", "2i", 0.2962, 0.8817, 0.5995], ["O", "2i", 0.2525, 0.0645, 0.8092], ["O", "2i", 0.362, 0.6386, 0.483], ["O", "2i", 0.4839, 0.7595, 0.9755], ["O", "2i", 0.4948, 0.3526, 0.2824]], "relaxed_in": "r²SCAN+rVV10", "starting_structure": "a calculated one from the Alexandria database"}, "ground_state": {"method": "r²SCAN+rVV10", "program": "dft", "energy_above_hull_meV_per_atom": 50, "magnetic_order": "ferromagnetic", "kind_of_order_is_decided_in_this_method": false}, "notes_on_the_results": {"notes": ["In r²SCAN+rVV10 the gap is under 0.3 eV, so the crystal was relaxed again in PBEsol+U, with a U of 2.4 eV on V. These results are for that crystal, and the structure that is given is the one from which it began. The new cell is 22.6% larger, and its gap on the k-mesh is 0.20 eV. In PBEsol+U the least direct gap is only 0.21 eV, under our limit of 0.3 eV, below which the response to a field may not be converged. So the spectrum's numbers are only as calculated, and none but the number of lines counts as a value.", "The Born charges, as means over directions and each element's atoms, are 4.66 for V, 3.81 for S and −1.34 for O. A line's dipole needn't follow from the mean Born charges, since their principal values run from 2.85 to 7.10 for V, from −0.06 to 6.41 for S and from −5.16 to 0.28 for O.", "The highest longitudinal wave lies at 1304 cm⁻¹.", "The remaining notes are on the crystal's structure and ground state.", "The crystal's relaxation moved far from the starting structure.", "The magnetic order is undecided, since the lowest states are too close to rank with confidence.", "The gap depends on the order: in r²SCAN+rVV10 and on the same k-points, another state, with opposed spins and no net moment, has a gap that is 0.06 eV wider."]}, "run_times": {"this_property": ["r²SCAN+U+rVV10 single point, 2 runs (32 atoms, spin-polarised): 12 s (24 k-points) and 50 s (128 k-points) on 16 vCPUs (Intel Xeon).", "r²SCAN+U+rVV10 relaxation, 2 runs (32 atoms, spin-polarised): 80 s (112 k-points, 2 steps) and 2.1 min (54 k-points, 12 steps) on 16 vCPUs (Intel Xeon).", "PBEsol+U single point, 2 runs (32 atoms, spin-polarised): 8 s (24 k-points) and 46 s (96 k-points) on 16 vCPUs (Intel Xeon).", "PBEsol+U relaxation, 3 runs (32 atoms, spin-polarised): from 30 s (48 k-points, 2 steps) to 3.6 min (54 k-points, 25 steps) on 16 vCPUs (Intel Xeon), summing to 4.9 min.", "PBEsol+U single point with band energies, 2 runs (32 atoms, 84 k-points, spin-polarised): 46 s (bands at 37 k-points) and 1.9 min (bands at 135 k-points) on 16 vCPUs (Intel Xeon).", "PBEsol+U DFPT Γ-point phonons, permittivity and Born charges with their ground state (32 atoms, 84 k-points, further k-points of its own for the field's response, spin-polarised): 20 min on 32 vCPUs (Intel Xeon).", "Together these used 14 vCPU-hours."]}}